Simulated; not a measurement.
{"formula": "LiHoZrS4", "space_group": "Imma", "property": "relaxed structure and formation energy", "method": {"name": "r²SCAN", "program": "our DFT code", "known_error": "On compounds of trivalent lanthanides with 4f in the core in our tests, it missed measured volumes by 1.5% and five formation enthalpies by 0.1 eV per atom on average. Its competing phases and elements may have used any of our builds. Put on one zero, their energies agreed within 0.13 meV per atom in nine of ten, but about one magnetic run in fifty ended in another state."}, "notes": ["A learned potential took the relaxation's first steps, and DFT finished it. No distortion of lower symmetry was looked for, except any that an order of spins or orbitals brings, so the crystal may be unstable against one.", "The hull is built from a list of measured and predicted phases of these elements, in the same method. Most of those were relaxed by a learned potential and then loosely by DFT, which in a few left the potential's cell as it was.", "A label such as S1 counts that element's sites, in the structure's order.", "Our list of phases has no other structure of this formula, so none was compared.", "Ho is calculated as trivalent, with its 4f electrons held in the core, so their moment and levels are left out. Its PAW file is pslibrary's, regenerated with an added f projector that was set by agreement with VASP.", "Holding 4f in the core leaves false steps in formation energy from one lanthanide to the next. The energy above the hull mostly cancels these steps. A frozen 4f shell overstates the lanthanides' contraction. In our r²SCAN tests against measured cells, insulators' volumes were typically 2% too large with Pr or Nd and 1 to 2% too small with Dy to Tm, against 0.5% too large with Y, La or Lu.", "The gap in r²SCAN is typically 20 to 30% too narrow, by our tests."], "values": {"formation_energy_eV_per_atom": -1.993, "energy_above_hull_meV_per_atom": 0, "band_gap_eV": 1.48, "gap_is_direct": true, "least_direct_gap_eV": 1.48, "density_g_per_cm3": 4.03, "volume_Å3_per_atom": 23.04, "magnetic_order_without_4f_moments": "none", "dimensions_of_bonding": 3, "is_polar": false, "nearest_neighbours_Å": {"Li–S": 2.44, "Zr–S": 2.56, "Ho–S": 2.7}, "neighbours": {"Li": "4 S (2 at 2.44 and 2 at 2.56 Å) [LiS₄ tetrahedron, angles 105 to 113°]", "Ho": "6 S (4 at 2.70 and 2 at 2.72 Å) [HoS₆ octahedron, angles 84 to 96°]", "Zr": "6 S (2 at 2.56 and 4 at 2.60 Å) [ZrS₆ octahedron, angles 87 to 93°]", "S1": "1 Li at 2.56 Å, 2 Zr at 2.60 Å and 1 Ho at 2.72 Å", "S2": "1 Li at 2.44 Å, 1 Zr at 2.56 Å and 2 Ho at 2.70 Å"}, "shortest_distances_of_other_pairs_Å": {"Zr–Zr": 3.78, "Ho–Zr": 3.85, "Ho–Ho": 3.91}, "lowest_mixture_of_other_formulas": [{"formula": "LiHoS2", "space_group": "R-3m", "share_of_atoms": 0.571, "formation_energy_eV_per_atom": -2.132, "structure_is_from": "the Materials Project"}, {"formula": "ZrS2", "space_group": "P-3m1", "share_of_atoms": 0.429, "formation_energy_eV_per_atom": -1.793, "structure_is_from": "the Materials Project"}], "energy_above_that_mixture_meV_per_atom": -6}, "structure": {"cell": {"a": 7.558, "b": 7.824, "c": 10.91}, "sites": [["Li", "4e", 0, 0.25, 0.6212], ["Ho", "4a", 0, 0, 0], ["Zr", "4c", 0.25, 0.25, 0.25], ["S", "8h", 0, 0.0223, 0.2492], ["S", "8i", 0.2449, 0.25, 0.0154]], "relaxed_in": "r²SCAN", "before_relaxation": {"source": "a calculated one from the Alexandria database", "space_group": "Imma", "cell": {"a": 7.572, "b": 7.87, "c": 10.956}, "sites": [["Li", "4e", 0, 0.25, 0.6218], ["Ho", "4a", 0, 0, 0], ["Zr", "4c", 0.25, 0.25, 0.25], ["S", "8h", 0, 0.022, 0.2493], ["S", "8i", 0.2448, 0.25, 0.0153]]}}, "notes_on_the_results": {"notes": ["Through its 4 S, Li shares corners with 6 Ho and 6 Zr. Through its 6 S, Ho shares edges with 2 Ho and 4 Zr, and corners with 6 Li. Through its 6 S, Zr shares edges with 4 Ho and 2 Zr, and corners with 6 Li.", "The formation energy is relative to bcc Li, hcp Ho (taken without spin, though weak 5d moments would lower that metal by about 20 meV per atom in r²SCAN with 4f frozen), ω-Zr (lower in r²SCAN than its usual form) and orthorhombic S₈.", "The relaxed crystal is itself among the listed phases, one from Alexandria.", "No moments survive from a start with parallel spins.", "The band gap is direct, at Γ."]}, "run_times": {"relaxation_and_ground_state": ["The learned potential PET-OMat, first guess at the structure, which DFT may not use (14 atoms): 11 s on 4 vCPUs (AMD EPYC).", "Our DFT code, r²SCAN single point, 2 runs (14 atoms): 16 s (3×3×3 k-mesh, spin-polarised) and 31 s (5×5×5 k-mesh) on 4 vCPUs (Intel Xeon).", "Our DFT code, r²SCAN relaxation (14 atoms, 3×3×3 k-mesh, 6 steps): 15 s on 4 vCPUs (Intel Xeon).", "Our DFT code, r²SCAN single point with band energies (14 atoms, 3×3×3 k-mesh, bands at 54 k-points): 7 s on 16 vCPUs (Intel Xeon).", "Our DFT code, r²SCAN single point with band energies (14 atoms, 3×3×3 k-mesh, bands at 4 k-points): 16 s on 4 vCPUs (Intel Xeon).", "Together these used 7.8 vCPU-minutes."]}}